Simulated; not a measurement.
{"formula": "ThSi2", "space_group": "P6/mmm", "property": "relaxed structure and formation energy", "method": {"name": "r²SCAN", "program": "our DFT code", "known_error": "On alloys and other crystals with few anions or none in our tests, it missed measured formation enthalpies by 0.05 eV per atom and volumes by 1.5% on average. Its competing phases and elements may have used one too. Put on one zero, their energies agreed within 0.13 meV per atom in nine of ten, but about one magnetic run in fifty ended in another state."}, "notes": ["A learned potential took the relaxation's first steps, and DFT finished it. No distortion of lower symmetry was looked for, except any that an order of spins or orbitals brings, so the crystal may be unstable against one.", "The values with spin–orbit coupling rest on a further run, with no atom moved. All the others leave it out. In our tests on ThN and ThTe, the coupling raised the formation energy by 0.01 eV per atom in our DFT code, but by 0.06 and 0.03 in VASP.", "The hull is built from a list of measured and predicted phases of these elements, in the same method. Most of those were relaxed by a learned potential and then loosely by DFT, which in a few left the potential's cell as it was.", "In our tests the cohesive energies of Th to Cm missed by up to 1 eV per atom.", "The states at the Fermi level are averaged over about 0.1 eV.", "The formation energy is relative to fcc Th and diamond Si.", "Thorium has no stable isotope, so this crystal is radioactive."], "structure": {"cell": {"a": 4.113, "c": 4.182}, "sites": [["Th", "1a", 0, 0, 0], ["Si", "2d", "1/3", "2/3", 0.5]], "relaxed_in": "r²SCAN", "before_relaxation": {"source": "a measured one from the Crystallography Open Database", "space_group": "P6/mmm", "cell": {"a": 4.136, "c": 4.126}, "sites": [["Th", "1a", 0, 0, 0], ["Si", "2d", "1/3", "2/3", 0.5]]}}, "values": {"formation_energy_eV_per_atom": -0.628, "energy_above_hull_meV_per_atom": 0, "cohesive_energy_eV_per_atom": 5.72, "band_gap_eV": 0.0, "states_at_fermi_level_per_eV_per_atom": 0.43, "unenhanced_sommerfeld_coefficient_mJ_per_K2_per_mol_of_atoms": 1.01, "density_g_per_cm3": 7.81, "volume_Å3_per_atom": 20.42, "magnetic_order": "none", "formation_energy_with_spin_orbit_eV_per_atom": -0.626, "band_gap_with_spin_orbit_eV": 0.0, "states_at_fermi_level_with_spin_orbit_per_eV_per_atom": 0.44, "dimensions_of_bonding": 3, "is_polar": false, "nearest_neighbours_Å": {"Si–Si": 2.37, "Th–Si": 3.16}, "neighbours": {"Th": "12 Si at 3.16 Å", "Si": "3 Si at 2.37 Å and 6 Th at 3.16 Å"}, "lowest_mixture_of_other_formulas": [{"formula": "Th3Si5", "space_group": "P-62c", "share_of_atoms": 0.889, "formation_energy_eV_per_atom": -0.672, "structure_is_from": "our own calculations"}, {"formula": "Si", "share_of_atoms": 0.111}], "energy_above_that_mixture_meV_per_atom": -30}, "measured": ["Measured at an unlisted temperature: a = 4.136 Å and c = 4.126 Å (Brown, Acta Crystallographica 14, 860, 1961; COD 2310354). The relaxed volume is 0.2% larger.", "Measured: band gap 0 eV (β, a metal, no gap).", "Measured: density 7.78 g/cm³ (β, hexagonal, theoretical (X-ray) density).", "Measured: density 7.828 g/cm³ (hexagonal, X-ray).", "Measured: formation enthalpy -174.1 kJ/mol (hexagonal, 298 K).", "Measured: formation enthalpy -174.1 kJ/mol, or -0.6015 eV/atom (hexagonal, 298 K).", "Measured: volume 19.35 Å³/atom (diffraction).", "Measured: volume 20.38 Å³/atom (diffraction)."], "notes_on_the_results": {"notes": ["Only estimates put some other structures of this formula higher, so one may still be lower. They rest partly on a stored DFT result in VASP's r²SCAN, shifted by a fit to the scale of our DFT code's r²SCAN, and partly on a structure that a learned potential relaxed, and DFT didn't. The nearest are in space groups I4_1/amd and Cmmm, and are estimated to lie about 20 and 105 meV per atom higher.", "The relaxed crystal is itself among the listed phases, one from the Materials Project, and the Materials Project or the COD lists a sample in its space group.", "No lower state came from starting with parallel or opposed spins."]}, "run_times": {"relaxation_and_ground_state": ["Our DFT code, r²SCAN single point, 11 runs: from 4 s (3 atoms, 9×9×9 k-mesh, spin-polarised, light settings) to 11 s (6 atoms, 450 k-points, spin-polarised, light settings) on 4 vCPUs (AMD EPYC), summing to 70 s.", "Our DFT code, r²SCAN relaxation (3 atoms, 9×9×9 k-mesh, 6 steps): 8 s on 4 vCPUs (AMD EPYC).", "Our DFT code, r²SCAN relaxation (3 atoms, 16×16×16 k-mesh, 5 steps): 8 s on 16 vCPUs (AMD EPYC).", "Our DFT code, r²SCAN single point with band energies (3 atoms, 10×10×10 k-mesh, bands at 278 k-points): 6 s on 4 vCPUs (AMD EPYC).", "Our DFT code, r²SCAN single point with density of states (3 atoms, 14×14×14 k-mesh): 8 s on 4 vCPUs (AMD EPYC).", "Our DFT code, r²SCAN+SOC single point with density of states (3 atoms, 14×14×14 k-mesh): 8 s on 16 vCPUs (AMD EPYC).", "Together these used 10 vCPU-minutes."]}}